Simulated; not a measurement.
{"formula": "SnO", "space_group": "Cmce", "property": "band gap", "method": {"name": "HSE06, without phonons or spin–orbit coupling, but for the values that name the coupling", "program": "dft", "known_error": "In our tests on 31 oxides and halides of Zn, Cd, Ga, In, Ge, Sn or Sb, HSE06's gap was nearly always narrower than the measured one, by 0.55 eV on average."}, "notes": ["HSE06's band edges were sought on its k-mesh, at points where the ground state's bands lie at or near their edges, and where its own levels pointed to a narrower gap. So a place that symmetry doesn't fix is usually taken from those bands, and is only rough.", "The change that spin–orbit coupling makes to the gap is from HSE06 made self-consistent with it.", "Coordinates of k are in the reciprocal axes of the conventional cell."], "caution": "The crystal's structure or ground state is in some doubt; see the notes after the results.", "structure": {"cell": {"a": 4.508, "b": 5.163, "c": 12.143}, "sites": [["Sn", "8f", 0, 0.1799, 0.1142], ["O", "8f", 0, 0.2209, 0.9392]], "relaxed_in": "r²SCAN+rVV10", "starting_structure": "a calculated one from the Materials Project"}, "values": {"band_gap_eV": 2.09, "gap_type": "indirect", "valence_top_at": "Γ", "conduction_bottom_at": "near k = (0.38, 0.38, 0)", "least_direct_gap_eV": 2.5, "least_direct_gap_at": "near k = (0.37, 0.38, 0.02)", "band_gap_with_spin_orbit_eV": 2.09, "least_direct_gap_with_spin_orbit_eV": 2.49}, "measured": ["Measured on SnO (P4/nmm): band gap 0.7 eV (indirect, approximate).", "Measured on SnO (P4/nmm): band gap 0.7 eV.", "Measured on SnO (P4/nmm): band gap 0.7 eV (indirect, optical absorption).", "Measured on SnO (P4/nmm): smallest direct gap 2.5 eV.", "Measured on SnO (P4/nmm): smallest direct gap 2.27 eV."], "ground_state": {"method": "r²SCAN+rVV10", "program": "dft", "energy_above_hull_meV_per_atom": 191, "band_gap_eV": 1.64, "band_gap_with_spin_orbit_eV": 1.63, "magnetic_order": "none"}, "notes_on_the_results": {"notes": ["The remaining notes are on the crystal's structure and ground state.", "The crystal's relaxation began in space group Cmc2_1 with 8 atoms in the primitive cell, and ended within 0.03 Å of the higher symmetry of space group Cmce.", "Another structure of this formula, a measured one (COD 1100021) in space group P4/nmm, lies 152 meV per atom below the crystal."]}, "run_times": {"this_property": ["HSE06 single point with band energies, 2 runs (8 atoms): 21 s (36 k-points, bands at 2 k-points) and 71 s (98 k-points, bands at 5 k-points) on 16 vCPUs (Intel Xeon).", "HSE06+SOC single point with band energies (8 atoms, 36 k-points, bands at 2 k-points): 2.0 min on 16 vCPUs (AMD EPYC).", "Together these used 56 vCPU-minutes."]}}